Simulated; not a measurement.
{"formula": "RbCdInP2", "space_group": "C2/m", "property": "band gap", "method": {"name": "HSE06, without phonons or spin–orbit coupling, but for the values that name the coupling", "program": "dft", "known_error": "In our tests on 150 semiconductors to which it gave 1 to 4 eV, HSE06 missed the measured gap by 0.3 eV on average, and was up to about 1 eV too narrow in ionic ones."}, "notes": ["Coordinates of k are in the reciprocal axes of the conventional cell."], "values": {"band_gap_eV": 1.19, "gap_type": "indirect", "valence_top_at": "zone-boundary point k = (0, 0, 0.5)", "conduction_bottom_at": "Γ", "least_direct_gap_eV": 1.22, "least_direct_gap_at": "Γ", "band_gap_with_spin_orbit_eV": 1.19}, "structure": {"cell": {"a": 13.807, "b": 4.305, "c": 9.829, "beta": 98.97}, "sites": [["Rb", "4i", 0.1599, 0, 0.1625], ["Cd", "4i", 0.1784, 0, 0.572], ["In", "4i", 0.4527, 0, 0.3079], ["P", "4i", 0.1195, 0, 0.8142], ["P", "4i", 0.3726, 0, 0.5657]], "relaxed_in": "r²SCAN+rVV10", "starting_structure": "a calculated one from the Alexandria database"}, "ground_state": {"method": "r²SCAN+rVV10", "program": "dft", "energy_above_hull_meV_per_atom": 77, "band_gap_eV": 0.82, "magnetic_order": "none"}, "notes_on_the_results": {"notes": ["Spin–orbit coupling doesn't change the gap in r²SCAN on this structure, and so is taken not to change HSE06's.", "The remaining notes are on the crystal's structure and ground state.", "The crystal lies 77 meV per atom above another structure of this formula, one from our own calculations in space group C2/m too but with its atoms arranged differently."]}, "run_times": {"this_property": ["HSE06 single point with band energies (10 atoms, 60 k-points, bands at 4 k-points): 21 s on 16 vCPUs (Intel Xeon).", "r²SCAN single point, 2 runs (10 atoms): 9 s (36 k-points) and 35 s (144 k-points) on 4 vCPUs (Intel Xeon).", "r²SCAN single point with band energies (10 atoms, 96 k-points, bands at 140 k-points): 22 s on 16 vCPUs (Intel Xeon).", "r²SCAN single point with band energies (10 atoms, 96 k-points, bands at 10 k-points): 25 s on 4 vCPUs (Intel Xeon).", "r²SCAN+SOC single point with band energies (10 atoms, 60 k-points, with a search for the band edges over many further k-points): 8 s on 16 vCPUs (AMD EPYC).", "Together these used 18 vCPU-minutes.", "Of these, the runs added for a study of the band edges with spin–orbit coupling (methods run: r²SCAN, r²SCAN+SOC) used 13 vCPU-minutes.", "A calculation may also rest on runs that weren't added for it."]}}